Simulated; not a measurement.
{"formula": "La14AlSn", "space_group": "P4/mmm", "property": "orbital make-up of the electronic states", "method": {"name": "r²SCAN, with Löwdin's projections of the states", "program": "our DFT code", "known_error": "In our tests on 61 crystals, our DFT code and VASP agreed within 0.05 eV on a centre and 1 point on a share nine times in ten, but another choice of orbitals often changes a share by 10 to 60% of itself, and typically moves a centre by 0.1 eV, or by 0.3 for an early metal's d and 0.7 for a metal's p."}, "notes": ["Our DFT code projects the states on free atoms' orbitals, made orthogonal by Löwdin's method, and our own script averages over energy, so counts and shares are approximate.", "The values leave out spin–orbit coupling."], "caution": "The crystal's structure or ground state is in some doubt; see the notes after the results.", "values": {"filled_shells": null, "shares_at_the_fermi_level_percent": null}, "structure": {"cell": {"a": 7.279, "c": 10.428}, "sites": [["La", "1a", 0, 0, 0], ["La", "1c", 0.5, 0.5, 0], ["La", "2e", 0, 0.5, 0.5], ["La", "2f", 0, 0.5, 0], ["La", "8r", 0.2474, 0.2474, 0.2616], ["Al", "1b", 0, 0, 0.5], ["Sn", "1d", 0.5, 0.5, 0.5]], "relaxed_in": "r²SCAN", "starting_structure": "a calculated one from the Alexandria database"}, "ground_state": {"method": "r²SCAN", "program": "our DFT code", "energy_above_hull_meV_per_atom": 28, "magnetic_order": "antiferromagnetic"}, "notes_on_the_results": {"notes": ["A run for this analysis departs from the ground state's: a moment differs by 0.41 μB. So one of the two isn't converged, or they are in different states. For that reason its figures, which follow, don't count as the crystal's values. Filled states per atom, of the shells that this analysis covers, with their centre, and in brackets their mean energies around the 10% and the 90% mark: La 5d, 2.3 electrons at −0.95 eV (−2.22 to −0.21); La 4f, 0.1 electrons at −0.64 eV (−1.60 to −0.10); Al 3p, 2.1 electrons at −1.24 eV (−2.04 to −0.41); Sn 5s, 1.4 electrons at −7.03 eV (−7.16 to −6.59); Sn 5p, 2.8 electrons at −1.84 eV (−2.44 to −0.70). Energies are from the Fermi level, and states are counted down to −12 eV, or −17 for La 5d, Al 3p, Sn 5s and Sn 5p. A shell may have gaps between its marks, and a little weight in a distant band can pull either one far out. The d shell of La is wide enough to take in part of its neighbours' states, so its count can be too high. The f shell of La is empty in the free atom, so what is counted in it is mixed in from other states, and depends much on the projection.", "A run for this analysis departs from the ground state's: a moment differs by 0.41 μB. So one of the two isn't converged, or they are in different states. For that reason its figures, which follow, don't count as the crystal's values. States at the Fermi level, per eV and per atom of each element: La 5d 0.948, La 4f 0.108, Al 3p 0.265, Sn 5s 0.012 and Sn 5p 0.162. So the states there are 81% La 5d, 9% La 4f, 2% Al 3p, 1% Sn 5p and 7% in other orbitals. The d shell of La is wide enough to take in part of its neighbours' states, so its share can be too high. The f shell of La is empty in the free atom, so its share depends much on the projection. All the states, of both spins, per eV and atom: 1.028 at the Fermi level. Below it they average 1.165 over 0.3 eV and 1.370 over 1.5 eV, and above it 1.334 and 1.562. Within 1.5 eV of the Fermi level, and averaged over about 0.1 eV, that density is highest (1.88) at +0.80 eV. It is lowest (1.03) at the Fermi level.", "The remaining notes are on the crystal's structure and ground state.", "Only some starts reach its moments, and DFT often gives such a metal moments that the real one lacks, so this one's may not be real.", "Against the structure on which the magnetic orders were first compared, the lowest one's relaxation strains the crystal by up to 2.1%."]}, "run_times": {"this_property": ["Our DFT code, r²SCAN single point with density of states, 4 runs (32 atoms, 324-point k-mesh for the density of states, spin-polarised): from 9.9 min (75 k-points) to 30 min (192 k-points) on 16 vCPUs (AMD EPYC), summing to 72 min."]}}